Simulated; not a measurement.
{"material": "amorphous Al₀.₅Si₀.₅N₁.₁₇ on monolayer WSe₂", "family": "amorphous insulators on monolayer channels", "design": {"channel": "WSe2", "host": "Al", "guest": "Si", "share": 0.5, "nitrogen": 1}, "what": "one periodic stack of amorphous Al₀.₅Si₀.₅N₁.₁₇ and monolayer WSe₂, with two interfaces", "formula": "Al37W12H8N89Se24Si37", "method": "A stack is periodic, with one perfect trigonal prismatic sheet of 12 formula units between the two faces of a film of the insulator. The film was melted and quenched alone by the learned potential PET-MAD, with every mass set to 25 u, and four hydrogens on each face, which extra anions balance (two H₂O in an oxide). Restraints kept it within 21 Å, the anions apart, and each hydrogen on an anion near its face. That potential, with D3's dispersion, laid the sheet on the film and set the stack's height. Then r²SCAN+rVV10 relaxed its atoms for up to about eight steps at Γ, and r²SCAN at one other k-point lined up the sheet and the film's middle by the potentials at their atoms. The insulator's edges are medians over 5 cells of the glass alone, which PET-MAD quenched and r²SCAN relaxed. They are from PBE0 with 1/ε∞ of exact exchange, in one snapshot of PET-MAD's zero-point and 300 K vibrations. The sheet is cut from the 2H crystal, as r²SCAN+rVV10 relaxes that. Its edges are the free sheet's in HSE06, each moved as spin–orbit coupling moves r²SCAN's. The code is our DFT code, but for the crystal, the spin–orbit shifts and the glass's ε∞, which are VASP's.", "check_against_measurements": {"summary": "This method failed its check, against 20 barriers for holes by photoemission on MoS₂ and WS₂ of one or more layers. A change of insulator was 1.31 eV off (root mean square), where 0.5 was allowed and predicting no change gives 1.28. The values were 1.0 eV off, and the worst, one each of TiO₂ and ZnO, 2.5 eV. Three changes of channel on silica were 0.95 eV off, against 0.57. Six conduction edges by internal photoemission were from 0.4 eV too low to 1.4 eV too high. These figures are from before hydrogen was tethered to the anions in the melt. The channel's gap, which the barrier for electrons subtracts, is unchecked, as are the density, the permittivity and the bonds.", "properties": {}}, "caveats": ["The barriers rest on the dipoles of the film's faces, which the potential and the assumed amount of hydrogen set, and the standard errors leave that out. The potential feels no long-range field, and nothing keeps a film unpolarised. So a stack's barriers are for the film's middle, between faces whose own can differ by 2 eV. An insulator that is grown on a sheet may meet it quite differently, and its screening of the sheet's gap isn't included.", "A stack has a gap if r²SCAN gives it over 0.3 eV at its one k-point. The others are averaged in, and the mean is unsound if they are the majority.", "By our own rule, a cell is partly crystallised if its cations' strongest Bragg peak is over half a perfect crystal's. Glassy ones have 0.15 to 0.4 of it, and some lie between.", "The hybrid's gaps of these glasses can miss those of real films by about 2 eV either way. Silica's is 9.9 eV against a measured 8.9 (Afanas'ev and Stesmans, 2000).", "The quick quench leaves defects in some films, such as molecules of water, or silicon with under four anions."], "this_stack": {"electron_barrier_ev": 0.615, "hole_barrier_ev": 1.885, "r2scan_gap_at_one_k_point_ev": 1.821}, "mean_of_all_stacks": {"electron_barrier_ev": 1.005, "hole_barrier_ev": 1.495, "percent_with_a_gap": 93.75}, "partly_crystallised": false, "strongest_bragg_peak_of_the_cations": 0.185, "closest_pair_across_without_hydrogen": {"atoms": "Se–N", "angstrom": 3.11}, "hydrogens_on_no_anion": 0, "oxygens_with_two_or_more_hydrogens": 0, "silicons_with_under_four_anions": 2, "quench_ps": 14.1, "structure_from_learned_potential": {"lattice_angstrom": [[11.424, 0.0, 0.0], [-5.712, 9.894, 0.0], [0.0, 0.0, 28.509]], "sites_fractional": [["W", 0.1649, 0.6683, 0.0521], ["Se", 0.8309, 0.3331, 0.9945], ["Se", 0.8306, 0.3344, 0.1102], ["W", 0.3315, 0.0015, 0.0516], ["Se", 0.9988, 0.6691, 0.9941], ["Se", 0.9978, 0.6688, 0.1101], ["W", 0.1643, 0.1685, 0.0514], ["Se", 0.8313, 0.8348, 0.9927], ["Se", 0.8289, 0.8344, 0.1089], ["W", 0.3309, 0.5017, 0.0514], ["Se", 0.9978, 0.1684, 0.9932], ["Se", 0.997, 0.1667, 0.1099], ["W", 0.4973, 0.8346, 0.0513], ["Se", 0.1637, 0.5014, 0.9934], ["Se", 0.1649, 0.5015, 0.1103], ["W", 0.4975, 0.3346, 0.0515], ["Se", 0.1645, 0.0014, 0.9933], ["Se", 0.1653, 0.0025, 0.1096], ["W", 0.6635, 0.6681, 0.0509], ["Se", 0.3312, 0.3349, 0.993], ["Se", 0.331, 0.3352, 0.1097], ["W", 0.8303, 0.0013, 0.0511], ["Se", 0.4969, 0.668, 0.9926], ["Se", 0.4976, 0.6683, 0.1096], ["W", 0.6634, 0.167, 0.0519], ["Se", 0.3304, 0.8345, 0.9933], ["Se", 0.3316, 0.8352, 0.1102], ["W", 0.8312, 0.5017, 0.052], ["Se", 0.498, 0.1681, 0.9933], ["Se", 0.4974, 0.1682, 0.1101], ["W", 0.9975, 0.8353, 0.0516], ["Se", 0.6643, 0.5011, 0.9934], ["Se", 0.6641, 0.5023, 0.1097], ["W", 0.9982, 0.3344, 0.052], ["Se", 0.6636, 0.0014, 0.9927], ["Se", 0.6638, 0.0005, 0.1099], ["N", 0.4102, 0.211, 0.5087], ["Al", 0.1213, 0.4416, 0.7499], ["Al", 0.1083, 0.1029, 0.3139], ["N", 0.1459, 0.4336, 0.6792], ["N", 0.295, 0.9226, 0.5362], ["N", 0.1256, 0.471, 0.2898], ["Si", 0.4114, 0.6759, 0.7584], ["Al", 0.312, 0.3208, 0.4895], ["N", 0.7831, 0.9072, 0.596], ["N", 0.197, 0.9126, 0.3555], ["N", 0.0302, 0.0242, 0.374], ["N", 0.4392, 0.8007, 0.4965], ["Al", 0.0235, 0.2433, 0.5019], ["Si", 0.7796, 0.8481, 0.6563], ["Si", 0.9628, 0.5537, 0.684], ["N", 0.5026, 0.9177, 0.5887], ["Al", 0.8964, 0.942, 0.7566], ["Al", 0.0679, 0.04, 0.4964], ["N", 0.5055, 0.6412, 0.5968], ["N", 0.6983, 0.4901, 0.3879], ["Al", 0.8345, 0.0966, 0.5883], ["Si", 0.1906, 0.6498, 0.2965], ["Si", 0.1491, 0.2027, 0.7556], ["N", 0.7098, 0.669, 0.6551], ["Si", 0.6261, 0.86, 0.3851], ["Al", 0.1691, 0.9456, 0.7588], ["N", 0.7687, 0.3779, 0.5461], ["N", 0.1815, 0.8096, 0.7881], ["Al", 0.4559, 0.6482, 0.4768], ["N", 0.7055, 0.7741, 0.3731], ["N", 0.5823, 0.6074, 0.4576], ["Si", 0.1117, 0.3763, 0.3403], ["N", 0.9206, 0.5294, 0.8055], ["N", 0.2713, 0.6566, 0.5712], ["N", 0.1949, 0.774, 0.2641], ["N", 0.4508, 0.4573, 0.6754], ["Si", 0.7231, 0.6848, 0.4883], ["N", 0.8381, 0.1434, 0.5265], ["N", 0.6988, 0.0058, 0.42], ["N", 0.0835, 0.0395, 0.7721], ["Si", 0.0026, 0.9003, 0.2606], ["Si", 0.0383, 0.7566, 0.3404], ["N", 0.9762, 0.1067, 0.4568], ["N", 0.4341, 0.5065, 0.3681], ["Al", 0.5904, 0.8288, 0.6038], ["N", 0.3627, 0.7134, 0.3187], ["N", 0.9041, 0.6215, 0.7244], ["Si", 0.5844, 0.4281, 0.8159], ["N", 0.431, 0.4077, 0.8377], ["Al", 0.6754, 0.7001, 0.8098], ["Si", 0.8479, 0.8479, 0.5524], ["Al", 0.5228, 0.8843, 0.7031], ["Al", 0.7571, 0.1221, 0.3611], ["N", 0.7553, 0.2434, 0.7584], ["N", 0.0844, 0.5723, 0.73], ["N", 0.0827, 0.6364, 0.3414], ["Si", 0.1162, 0.6002, 0.3946], ["Al", 0.4626, 0.2927, 0.6287], ["N", 0.7052, 0.5721, 0.8418], ["N", 0.3846, 0.6943, 0.6974], ["Al", 0.27, 0.379, 0.6725], ["N", 0.0353, 0.6476, 0.5363], ["Al", 0.8723, 0.861, 0.3444], ["Al", 0.6086, 0.5947, 0.3936], ["Al", 0.3969, 0.9269, 0.7973], ["N", 0.1916, 0.2804, 0.3351], ["N", 0.0871, 0.647, 0.6415], ["Al", 0.7963, 0.0095, 0.4735], ["N", 0.2738, 0.5421, 0.7858], ["Si", 0.8548, 0.5914, 0.4171], ["N", 0.8267, 0.6219, 0.4735], ["N", 0.7375, 0.1633, 0.6184], ["N", 0.8266, 0.3998, 0.6689], ["N", 0.1725, 0.017, 0.2719], ["N", 0.7929, 0.7674, 0.7621], ["N", 0.5766, 0.0347, 0.8323], ["N", 0.9333, 0.9963, 0.2862], ["N", 0.349, 0.496, 0.512], ["Si", 0.101, 0.5997, 0.5855], ["Al", 0.5156, 0.6441, 0.671], ["Si", 0.332, 0.3318, 0.3746], ["N", 0.0154, 0.9171, 0.547], ["Al", 0.7859, 0.4265, 0.7585], ["N", 0.9583, 0.8478, 0.2045], ["N", 0.9511, 0.7462, 0.3917], ["N", 0.2444, 0.4002, 0.6033], ["Si", 0.5644, 0.0698, 0.6178], ["N", 0.4214, 0.9905, 0.4301], ["N", 0.6582, 0.2108, 0.3723], ["N", 0.4559, 0.0987, 0.7708], ["N", 0.0062, 0.4233, 0.5889], ["Si", 0.8263, 0.2878, 0.5107], ["Al", 0.3368, 0.0418, 0.4772], ["Si", 0.4674, 0.8856, 0.3146], ["N", 0.1554, 0.2112, 0.5233], ["Al", 0.8442, 0.5676, 0.5321], ["N", 0.6339, 0.8107, 0.8444], ["N", 0.1951, 0.5078, 0.3812], ["N", 0.1508, 0.1954, 0.6916], ["N", 0.7759, 0.8527, 0.4993], ["Si", 0.6315, 0.5887, 0.5991], ["N", 0.0461, 0.2686, 0.7726], ["N", 0.9223, 0.9528, 0.6845], ["N", 0.6246, 0.9501, 0.335], ["N", 0.4166, 0.9982, 0.3071], ["Si", 0.0853, 0.3668, 0.624], ["N", 0.5149, 0.6102, 0.7689], ["Al", 0.3427, 0.0887, 0.566], ["Si", 0.3755, 0.8156, 0.4436], ["Al", 0.1075, 0.8379, 0.5212], ["Si", 0.8731, 0.1784, 0.7591], ["N", 0.2721, 0.1533, 0.6099], ["Si", 0.6052, 0.3248, 0.3748], ["N", 0.8803, 0.168, 0.6993], ["N", 0.7366, 0.2509, 0.4613], ["N", 0.456, 0.7454, 0.4082], ["Al", 0.2328, 0.0985, 0.6709], ["Si", 0.0385, 0.6572, 0.7706], ["Al", 0.1699, 0.2173, 0.5853], ["N", 0.2349, 0.2726, 0.4257], ["Si", 0.6409, 0.9376, 0.811], ["Si", 0.4268, 0.0857, 0.712], ["N", 0.9953, 0.3822, 0.4864], ["N", 0.5409, 0.0503, 0.6811], ["N", 0.2043, 0.7014, 0.4418], ["Al", 0.3788, 0.0507, 0.3665], ["Al", 0.752, 0.2122, 0.6868], ["Si", 0.064, 0.1684, 0.4051], ["N", 0.4941, 0.8491, 0.7692], ["N", 0.432, 0.2466, 0.3701], ["Si", 0.3659, 0.6112, 0.3668], ["N", 0.9583, 0.5188, 0.4221], ["N", 0.8683, 0.5091, 0.9019], ["Si", 0.3421, 0.5429, 0.5683], ["N", 0.9574, 0.2539, 0.3748], ["N", 0.441, 0.2317, 0.6895], ["N", 0.6201, 0.4449, 0.7515], ["Al", 0.6107, 0.1075, 0.4301], ["N", 0.7943, 0.0213, 0.7821], ["N", 0.5087, 0.1688, 0.5944], ["Al", 0.8955, 0.3365, 0.4256], ["N", 0.9376, 0.777, 0.3023], ["Al", 0.7517, 0.636, 0.721], ["Al", 0.0695, 0.5695, 0.4817], ["Al", 0.824, 0.3509, 0.607], ["Si", 0.2464, 0.924, 0.2899], ["Si", 0.4664, 0.3694, 0.7215], ["N", 0.3208, 0.3303, 0.7561], ["N", 0.153, 0.9594, 0.4656], ["Si", 0.9816, 0.1197, 0.6736], ["Si", 0.374, 0.469, 0.7931], ["Si", 0.806, 0.5013, 0.8478], ["Si", 0.6142, 0.1769, 0.8008], ["Al", 0.0899, 0.9188, 0.4057], ["N", 0.7567, 0.6664, 0.5547], ["Al", 0.2082, 0.6235, 0.6802], ["N", 0.6304, 0.8426, 0.6689], ["N", 0.2579, 0.9773, 0.7027], ["N", 0.5651, 0.4251, 0.5874], ["N", 0.6586, 0.3317, 0.8276], ["Si", 0.3758, 0.827, 0.5484], ["N", 0.0064, 0.186, 0.6164], ["Al", 0.5753, 0.3056, 0.5466], ["H", 0.9056, 0.7466, 0.1999], ["H", 0.8763, 0.0215, 0.2662], ["H", 0.0337, 0.8894, 0.1806], ["H", 0.1407, 0.4355, 0.2591], ["H", 0.459, 0.4607, 0.8684], ["H", 0.6633, 0.8345, 0.8781], ["H", 0.8039, 0.4791, 0.9293], ["H", 0.9411, 0.4854, 0.9062]]}, "structure_after_r2scan": {"lattice_angstrom": [[11.424, 0.0, 0.0], [-5.712, 9.894, 0.0], [0.0, 0.0, 28.509]], "sites_fractional": [["W", 0.1603, 0.6691, 0.0527], ["Se", 0.8263, 0.333, 0.9948], ["Se", 0.826, 0.335, 0.111], ["W", 0.3271, 0.0021, 0.052], ["Se", 0.9948, 0.6705, 0.9945], ["Se", 0.993, 0.6688, 0.1109], ["W", 0.1596, 0.1692, 0.052], ["Se", 0.8264, 0.8355, 0.993], ["Se", 0.8234, 0.8348, 0.1097], ["W", 0.3263, 0.502, 0.0521], ["Se", 0.9933, 0.1693, 0.9935], ["Se", 0.9926, 0.1673, 0.1109], ["W", 0.4927, 0.835, 0.0519], ["Se", 0.159, 0.502, 0.9939], ["Se", 0.1604, 0.5021, 0.1111], ["W", 0.4926, 0.3346, 0.0521], ["Se", 0.1597, 0.002, 0.9936], ["Se", 0.1611, 0.0033, 0.1102], ["W", 0.6588, 0.6686, 0.0514], ["Se", 0.3264, 0.3353, 0.9934], ["Se", 0.3264, 0.3355, 0.1106], ["W", 0.8258, 0.0021, 0.0517], ["Se", 0.492, 0.6684, 0.993], ["Se", 0.4931, 0.6685, 0.1104], ["W", 0.6585, 0.1676, 0.0525], ["Se", 0.3259, 0.8349, 0.9935], ["Se", 0.3272, 0.8359, 0.111], ["W", 0.8267, 0.5022, 0.0523], ["Se", 0.4933, 0.1685, 0.9934], ["Se", 0.4925, 0.1685, 0.111], ["W", 0.9924, 0.8358, 0.0523], ["Se", 0.659, 0.5012, 0.9936], ["Se", 0.6594, 0.5025, 0.1104], ["W", 0.9936, 0.3348, 0.0528], ["Se", 0.6589, 0.002, 0.9933], ["Se", 0.6594, 0.0012, 0.1107], ["N", 0.4106, 0.2105, 0.5087], ["Al", 0.1226, 0.4407, 0.7494], ["Al", 0.1098, 0.1041, 0.3128], ["N", 0.1482, 0.4339, 0.6794], ["N", 0.2968, 0.923, 0.5353], ["N", 0.128, 0.472, 0.2894], ["Si", 0.4114, 0.6762, 0.7586], ["Al", 0.3127, 0.3199, 0.4892], ["N", 0.7842, 0.9073, 0.596], ["N", 0.1985, 0.9143, 0.3549], ["N", 0.0294, 0.0251, 0.3729], ["N", 0.4411, 0.8009, 0.496], ["Al", 0.0238, 0.2421, 0.5017], ["Si", 0.7806, 0.848, 0.6566], ["Si", 0.9644, 0.5545, 0.6843], ["N", 0.5053, 0.9183, 0.588], ["Al", 0.8972, 0.9417, 0.7568], ["Al", 0.0685, 0.0393, 0.496], ["N", 0.5066, 0.6405, 0.5966], ["N", 0.7009, 0.49, 0.3877], ["Al", 0.8356, 0.0964, 0.5884], ["Si", 0.1929, 0.6513, 0.2962], ["Si", 0.1501, 0.2026, 0.7555], ["N", 0.7108, 0.6685, 0.6553], ["Si", 0.6268, 0.8595, 0.385], ["Al", 0.1694, 0.9447, 0.7587], ["N", 0.7697, 0.3769, 0.5461], ["N", 0.1849, 0.811, 0.7882], ["Al", 0.4557, 0.6476, 0.4759], ["N", 0.7075, 0.7753, 0.3723], ["N", 0.5833, 0.6084, 0.4569], ["Si", 0.114, 0.3769, 0.3398], ["N", 0.9216, 0.5308, 0.8059], ["N", 0.2734, 0.6572, 0.5705], ["N", 0.1984, 0.7768, 0.2644], ["N", 0.4519, 0.4561, 0.6745], ["Si", 0.7232, 0.6831, 0.4883], ["N", 0.838, 0.1416, 0.5262], ["N", 0.6989, 0.0051, 0.42], ["N", 0.0846, 0.0393, 0.7723], ["Si", 0.0041, 0.8994, 0.2602], ["Si", 0.0394, 0.7575, 0.3412], ["N", 0.976, 0.1048, 0.4566], ["N", 0.4361, 0.5069, 0.3677], ["Al", 0.591, 0.8276, 0.6038], ["N", 0.3641, 0.7137, 0.3185], ["N", 0.906, 0.6223, 0.7245], ["Si", 0.5851, 0.4282, 0.8159], ["N", 0.4311, 0.4074, 0.8371], ["Al", 0.6764, 0.7004, 0.81], ["Si", 0.8484, 0.8472, 0.5524], ["Al", 0.5249, 0.8849, 0.7034], ["Al", 0.7561, 0.1206, 0.3612], ["N", 0.7556, 0.2428, 0.7583], ["N", 0.0855, 0.5718, 0.7303], ["N", 0.0857, 0.6385, 0.3413], ["Si", 0.1176, 0.6, 0.3943], ["Al", 0.4619, 0.2945, 0.6287], ["N", 0.705, 0.5722, 0.8421], ["N", 0.3861, 0.6946, 0.6975], ["Al", 0.2711, 0.3787, 0.6723], ["N", 0.0369, 0.6475, 0.536], ["Al", 0.872, 0.8667, 0.342], ["Al", 0.6113, 0.5957, 0.3931], ["Al", 0.3961, 0.9261, 0.7974], ["N", 0.1946, 0.2822, 0.3338], ["N", 0.0896, 0.6471, 0.6416], ["Al", 0.7962, 0.0085, 0.4737], ["N", 0.2743, 0.5417, 0.7858], ["Si", 0.8572, 0.5907, 0.4174], ["N", 0.8255, 0.6185, 0.4736], ["N", 0.7392, 0.1638, 0.6184], ["N", 0.8288, 0.4004, 0.6685], ["N", 0.1732, 0.0174, 0.2717], ["N", 0.794, 0.7673, 0.7624], ["N", 0.5779, 0.0352, 0.8323], ["N", 0.9336, 0.9965, 0.2851], ["N", 0.3497, 0.4956, 0.5115], ["Si", 0.1035, 0.6005, 0.5855], ["Al", 0.5176, 0.6439, 0.6722], ["Si", 0.3328, 0.332, 0.3741], ["N", 0.0157, 0.9161, 0.5463], ["Al", 0.7864, 0.4265, 0.7597], ["N", 0.959, 0.8418, 0.2051], ["N", 0.9556, 0.7453, 0.393], ["N", 0.2453, 0.401, 0.6028], ["Si", 0.5658, 0.0704, 0.6176], ["N", 0.4219, 0.99, 0.4297], ["N", 0.6546, 0.2072, 0.372], ["N", 0.4568, 0.0988, 0.7707], ["N", 0.0085, 0.4243, 0.5889], ["Si", 0.8264, 0.2864, 0.5107], ["Al", 0.3374, 0.0417, 0.4771], ["Si", 0.4687, 0.8865, 0.3143], ["N", 0.1552, 0.2106, 0.5231], ["Al", 0.8449, 0.5666, 0.5323], ["N", 0.6336, 0.8102, 0.8442], ["N", 0.197, 0.508, 0.3806], ["N", 0.1521, 0.1953, 0.6916], ["N", 0.7755, 0.8514, 0.4994], ["Si", 0.6321, 0.588, 0.5994], ["N", 0.0471, 0.2685, 0.7725], ["N", 0.9222, 0.9537, 0.6848], ["N", 0.6257, 0.9498, 0.3348], ["N", 0.4188, 0.9999, 0.3072], ["Si", 0.0871, 0.3677, 0.6241], ["N", 0.5159, 0.611, 0.7681], ["Al", 0.343, 0.0887, 0.566], ["Si", 0.3766, 0.8157, 0.4434], ["Al", 0.1088, 0.8378, 0.5207], ["Si", 0.8735, 0.1781, 0.759], ["N", 0.2726, 0.154, 0.6098], ["Si", 0.6062, 0.3244, 0.3754], ["N", 0.8824, 0.1696, 0.6992], ["N", 0.7381, 0.2507, 0.461], ["N", 0.457, 0.7452, 0.4078], ["Al", 0.2342, 0.0986, 0.6708], ["Si", 0.0406, 0.6571, 0.771], ["Al", 0.1711, 0.2183, 0.5851], ["N", 0.2346, 0.2717, 0.4251], ["Si", 0.6415, 0.9376, 0.8111], ["Si", 0.4274, 0.0851, 0.712], ["N", 0.9961, 0.3812, 0.4868], ["N", 0.5426, 0.0507, 0.6809], ["N", 0.2059, 0.7001, 0.4417], ["Al", 0.3823, 0.052, 0.3665], ["Al", 0.7523, 0.2122, 0.6868], ["Si", 0.0626, 0.1674, 0.4051], ["N", 0.4948, 0.8493, 0.7693], ["N", 0.4332, 0.2475, 0.3704], ["Si", 0.3676, 0.6116, 0.3661], ["N", 0.9598, 0.5171, 0.4219], ["N", 0.8673, 0.5084, 0.9022], ["Si", 0.3438, 0.5433, 0.5679], ["N", 0.9593, 0.2531, 0.3752], ["N", 0.4417, 0.231, 0.6892], ["N", 0.6211, 0.4451, 0.7513], ["Al", 0.6114, 0.1072, 0.4303], ["N", 0.7947, 0.0211, 0.7819], ["N", 0.509, 0.1681, 0.594], ["Al", 0.8998, 0.3357, 0.4261], ["N", 0.9398, 0.7796, 0.3033], ["Al", 0.7537, 0.6362, 0.7215], ["Al", 0.0714, 0.5688, 0.4816], ["Al", 0.8266, 0.3515, 0.607], ["Si", 0.2483, 0.9262, 0.2903], ["Si", 0.4676, 0.3691, 0.7212], ["N", 0.3223, 0.331, 0.7556], ["N", 0.1538, 0.9595, 0.4651], ["Si", 0.9829, 0.1203, 0.6736], ["Si", 0.3757, 0.4698, 0.7925], ["Si", 0.807, 0.5025, 0.8482], ["Si", 0.6146, 0.1764, 0.8007], ["Al", 0.0908, 0.921, 0.405], ["N", 0.7579, 0.6661, 0.5548], ["Al", 0.2097, 0.6234, 0.6806], ["N", 0.6307, 0.8415, 0.6688], ["N", 0.2578, 0.9764, 0.7025], ["N", 0.5664, 0.4249, 0.5871], ["N", 0.6599, 0.3324, 0.8271], ["Si", 0.3778, 0.8276, 0.5479], ["N", 0.0078, 0.1869, 0.6163], ["Al", 0.5754, 0.3045, 0.5467], ["H", 0.9012, 0.7408, 0.201], ["H", 0.8796, 0.0222, 0.2636], ["H", 0.0324, 0.8805, 0.1805], ["H", 0.1368, 0.4345, 0.2582], ["H", 0.4565, 0.4561, 0.8685], ["H", 0.6642, 0.8342, 0.8779], ["H", 0.8059, 0.4861, 0.9301], ["H", 0.9362, 0.479, 0.9068]]}, "definitions": "The barrier for holes is the channel's valence edge less the insulator's, and that for electrons is the insulator's conduction edge less the channel's. By our own rule, the glass's valence edge passes over one filled level for every 20 anions, which in oxides usually puts it 0.2 to 0.7 eV under the highest, and with nitrogen can put it further. Its conduction edge passes over up to as many empty levels that are spread over fewer than ten atoms.", "run_times": ["r²SCAN and HSE06 on the channel in our DFT code, 2 runs (3 to 12 atoms): 24 to 45 s each on 16 vCPUs (AMD EPYC, Intel Xeon).", "melt, quench and vibrations of the glass with PET-MAD, 6 runs (130 atoms): 1,259 to 3,785 s each on 4 vCPUs (AMD EPYC, Intel Xeon).", "r²SCAN relaxation of the glass in our DFT code, 5 runs (130 atoms): 117 to 394 s each on 16 vCPUs (AMD EPYC, Intel Xeon).", "levels of the glass in our DFT code, once with HSE06 and twice with dielectric-dependent PBE0, 5 runs (130 atoms): 137 to 277 s each on 16 vCPUs (AMD EPYC, Intel Xeon).", "r²SCAN relaxation of the glass in our DFT code, with no result: 255 s on 16 vCPUs (Intel Xeon).", "melt and quench of the film with PET-MAD, 16 runs (171 atoms): 2,177 to 3,302 s each on 4 vCPUs (AMD EPYC).", "relaxation of the sheet on the film with PET-MAD and D3, 16 runs (207 atoms): 359 to 943 s each on 4 vCPUs (AMD EPYC).", "r²SCAN+rVV10 relaxation of the stack in our DFT code, 16 runs (207 atoms): 64 to 144 s each on 16 vCPUs (AMD EPYC, Intel Xeon)."]}